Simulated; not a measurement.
{"material": "amorphous Sc₀.₇Mg₀.₃O₀.₈₂N₀.₃₅ on monolayer WS₂", "family": "amorphous insulators on monolayer channels", "design": {"channel": "WS2", "host": "Sc", "guest": "Mg", "share": 0.3, "nitrogen": 0.3}, "what": "one periodic stack of amorphous Sc₀.₇Mg₀.₃O₀.₈₂N₀.₃₅ and monolayer WS₂, with two interfaces", "formula": "Mg18Sc42W12H8N22O52S24", "method": "A stack is periodic, with one perfect trigonal prismatic sheet of 12 formula units between the two faces of a film of the insulator. The film was melted and quenched alone by the learned potential PET-MAD, with every mass set to 25 u, and four hydrogens on each face, which extra anions balance (two H₂O in an oxide). Restraints kept it within 21 Å, the anions apart, and each hydrogen on an anion near its face. That potential, with D3's dispersion, laid the sheet on the film and set the stack's height. Then r²SCAN+rVV10 relaxed its atoms for up to about eight steps at Γ, and r²SCAN at one other k-point lined up the sheet and the film's middle by the potentials at their atoms. The insulator's edges are medians over 6 cells of the glass alone, which PET-MAD quenched and r²SCAN relaxed. They are from PBE0 with 1/ε∞ of exact exchange, in one snapshot of PET-MAD's zero-point and 300 K vibrations. The sheet is cut from the 2H crystal, as r²SCAN+rVV10 relaxes that. Its edges are the free sheet's in HSE06, each moved as spin–orbit coupling moves r²SCAN's. The code is our DFT code, but for the crystal, the spin–orbit shifts and the glass's ε∞, which are VASP's.", "check_against_measurements": {"summary": "This method failed its check, against 20 barriers for holes by photoemission on MoS₂ and WS₂ of one or more layers. A change of insulator was 1.31 eV off (root mean square), where 0.5 was allowed and predicting no change gives 1.28. The values were 1.0 eV off, and the worst, one each of TiO₂ and ZnO, 2.5 eV. Three changes of channel on silica were 0.95 eV off, against 0.57. Six conduction edges by internal photoemission were from 0.4 eV too low to 1.4 eV too high. These figures are from before hydrogen was tethered to the anions in the melt. The channel's gap, which the barrier for electrons subtracts, is unchecked, as are the density, the permittivity and the bonds.", "properties": {}}, "caveats": ["The barriers rest on the dipoles of the film's faces, which the potential and the assumed amount of hydrogen set, and the standard errors leave that out. The potential feels no long-range field, and nothing keeps a film unpolarised. So a stack's barriers are for the film's middle, between faces whose own can differ by 2 eV. An insulator that is grown on a sheet may meet it quite differently, and its screening of the sheet's gap isn't included.", "A stack has a gap if r²SCAN gives it over 0.3 eV at its one k-point. The others are averaged in, and the mean is unsound if they are the majority.", "By our own rule, a cell is partly crystallised if its cations' strongest Bragg peak is over half a perfect crystal's. Glassy ones have 0.15 to 0.4 of it, and some lie between.", "The hybrid's gaps of these glasses can miss those of real films by about 2 eV either way. Silica's is 9.9 eV against a measured 8.9 (Afanas'ev and Stesmans, 2000).", "The quick quench leaves defects in some films, such as molecules of water, or silicon with under four anions."], "this_stack": {"electron_barrier_ev": 2.514, "hole_barrier_ev": -0.414, "r2scan_gap_at_one_k_point_ev": 1.151}, "mean_of_all_stacks": {"electron_barrier_ev": 2.375, "hole_barrier_ev": -0.275, "percent_with_a_gap": 100.0}, "partly_crystallised": false, "strongest_bragg_peak_of_the_cations": 0.303, "closest_pair_across_without_hydrogen": {"atoms": "S–O", "angstrom": 2.92}, "hydrogens_on_no_anion": 0, "oxygens_with_two_or_more_hydrogens": 0, "quench_ps": 14.7, "structure_from_learned_potential": {"lattice_angstrom": [[10.97, 0.0, 0.0], [-5.485, 9.5, 0.0], [0.0, 0.0, 24.866]], "sites_fractional": [["W", 0.1623, 0.6819, 0.0562], ["S", 0.8282, 0.3476, 0.9933], ["S", 0.8282, 0.3471, 0.1191], ["W", 0.3286, 0.0143, 0.0552], ["S", 0.9953, 0.6792, 0.9929], ["S", 0.9954, 0.6819, 0.1189], ["W", 0.1624, 0.1813, 0.0548], ["S", 0.8293, 0.8483, 0.992], ["S", 0.8287, 0.8462, 0.1166], ["W", 0.3296, 0.5158, 0.0556], ["S", 0.9959, 0.1833, 0.9925], ["S", 0.9973, 0.1826, 0.1171], ["W", 0.4959, 0.8481, 0.0561], ["S", 0.1619, 0.5153, 0.9936], ["S", 0.1622, 0.5146, 0.1188], ["W", 0.4943, 0.3465, 0.0559], ["S", 0.1621, 0.0141, 0.992], ["S", 0.1609, 0.0139, 0.1175], ["W", 0.6607, 0.6801, 0.055], ["S", 0.3293, 0.349, 0.9928], ["S", 0.3284, 0.3485, 0.1178], ["W", 0.8293, 0.0154, 0.055], ["S", 0.4953, 0.6819, 0.9924], ["S", 0.4963, 0.6815, 0.1186], ["W", 0.6613, 0.181, 0.0561], ["S", 0.3292, 0.8474, 0.9929], ["S", 0.329, 0.849, 0.1188], ["W", 0.8287, 0.5142, 0.0565], ["S", 0.4957, 0.181, 0.9927], ["S", 0.4935, 0.1807, 0.1186], ["W", 0.9958, 0.8467, 0.0548], ["S", 0.6606, 0.5115, 0.9941], ["S", 0.6611, 0.5145, 0.1188], ["W", 0.9953, 0.3484, 0.0559], ["S", 0.6617, 0.0151, 0.993], ["S", 0.6642, 0.0163, 0.1191], ["O", 0.553, 0.2616, 0.5378], ["Mg", 0.8418, 0.1163, 0.4542], ["O", 0.4237, 0.8291, 0.3329], ["N", 0.5771, 0.3952, 0.6681], ["O", 0.5527, 0.8754, 0.7335], ["Sc", 0.698, 0.4863, 0.7338], ["O", 0.1979, 0.8011, 0.4197], ["O", 0.2433, 0.4683, 0.6252], ["Sc", 0.8452, 0.7449, 0.6289], ["N", 0.7474, 0.929, 0.529], ["Sc", 0.2314, 0.9074, 0.7979], ["N", 0.8201, 0.3492, 0.3184], ["Sc", 0.6211, 0.6257, 0.8334], ["Sc", 0.2751, 0.6488, 0.5888], ["O", 0.5149, 0.6169, 0.3719], ["Sc", 0.6657, 0.4122, 0.5913], ["Sc", 0.0017, 0.0101, 0.3942], ["Sc", 0.0231, 0.3813, 0.6156], ["N", 0.1658, 0.8017, 0.7278], ["O", 0.2493, 0.1212, 0.5353], ["O", 0.0372, 0.1623, 0.4683], ["N", 0.01, 0.9451, 0.6238], ["N", 0.9309, 0.3165, 0.4164], ["O", 0.4829, 0.3506, 0.3102], ["Sc", 0.1379, 0.3267, 0.2673], ["N", 0.0739, 0.5983, 0.6355], ["O", 0.1683, 0.2822, 0.7868], ["N", 0.7968, 0.6524, 0.8814], ["O", 0.9975, 0.2872, 0.6908], ["O", 0.5753, 0.1463, 0.7159], ["Sc", 0.9346, 0.0808, 0.6595], ["Sc", 0.9971, 0.2577, 0.8304], ["Mg", 0.1377, 0.3129, 0.5257], ["Sc", 0.9319, 0.825, 0.7471], ["O", 0.7389, 0.1787, 0.4969], ["Sc", 0.1903, 0.8391, 0.6476], ["N", 0.058, 0.2077, 0.3402], ["N", 0.2028, 0.1935, 0.2351], ["Sc", 0.5269, 0.9903, 0.6627], ["O", 0.9474, 0.5574, 0.4742], ["Mg", 0.4624, 0.5198, 0.3025], ["O", 0.3181, 0.0288, 0.3061], ["N", 0.9861, 0.8824, 0.3276], ["Sc", 0.4112, 0.9023, 0.4107], ["N", 0.9859, 0.185, 0.5819], ["O", 0.7489, 0.086, 0.6551], ["O", 0.4102, 0.5319, 0.8414], ["Sc", 0.615, 0.7438, 0.7084], ["Mg", 0.5289, 0.894, 0.5141], ["Mg", 0.3767, 0.1864, 0.2531], ["Sc", 0.8442, 0.6821, 0.3122], ["Sc", 0.893, 0.8849, 0.8766], ["O", 0.1854, 0.7659, 0.5446], ["Mg", 0.2627, 0.5873, 0.835], ["Mg", 0.2085, 0.1182, 0.6157], ["O", 0.2094, 0.0486, 0.4025], ["Sc", 0.3325, 0.7349, 0.736], ["O", 0.5469, 0.9996, 0.5815], ["Sc", 0.5807, 0.1925, 0.4559], ["N", 0.8099, 0.626, 0.5625], ["O", 0.9742, 0.3289, 0.2323], ["O", 0.6548, 0.7034, 0.2844], ["Sc", 0.1259, 0.3375, 0.4104], ["O", 0.5269, 0.8247, 0.4379], ["Mg", 0.7929, 0.1481, 0.2283], ["Mg", 0.2495, 0.6358, 0.3342], ["O", 0.7128, 0.6768, 0.7597], ["N", 0.4166, 0.9999, 0.482], ["Sc", 0.0212, 0.5837, 0.7145], ["Mg", 0.6582, 0.3609, 0.2824], ["Mg", 0.9036, 0.3678, 0.4955], ["O", 0.7133, 0.8387, 0.8428], ["Sc", 0.4252, 0.6075, 0.446], ["Sc", 0.4377, 0.4633, 0.645], ["O", 0.9848, 0.0971, 0.8663], ["O", 0.8169, 0.1625, 0.7906], ["O", 0.558, 0.1814, 0.244], ["Sc", 0.4125, 0.0672, 0.5593], ["O", 0.8392, 0.3709, 0.5806], ["O", 0.3193, 0.7841, 0.8136], ["Sc", 0.7835, 0.2282, 0.7222], ["O", 0.0852, 0.4476, 0.8694], ["N", 0.8742, 0.0133, 0.225], ["Mg", 0.3932, 0.1898, 0.3685], ["Sc", 0.9482, 0.49, 0.2607], ["O", 0.169, 0.539, 0.7544], ["Sc", 0.8506, 0.1829, 0.3462], ["Sc", 0.7618, 0.1098, 0.5701], ["Mg", 0.7214, 0.8385, 0.4526], ["Sc", 0.203, 0.394, 0.7159], ["O", 0.2914, 0.4017, 0.4736], ["Sc", 0.8362, 0.6612, 0.4715], ["N", 0.3476, 0.0468, 0.6406], ["O", 0.8808, 0.6605, 0.6953], ["Mg", 0.5957, 0.5017, 0.4005], ["O", 0.4179, 0.5726, 0.7134], ["O", 0.7966, 0.5852, 0.3854], ["Sc", 0.964, 0.0008, 0.5342], ["N", 0.6292, 0.6278, 0.4711], ["O", 0.7991, 0.5457, 0.2519], ["O", 0.8392, 0.4221, 0.7417], ["Sc", 0.5105, 0.0364, 0.3002], ["Sc", 0.4183, 0.3283, 0.5006], ["O", 0.1002, 0.4787, 0.5335], ["Sc", 0.3753, 0.3397, 0.8175], ["O", 0.3095, 0.1221, 0.7765], ["Mg", 0.7184, 0.9614, 0.7862], ["O", 0.3566, 0.7899, 0.6523], ["O", 0.5727, 0.4245, 0.7996], ["N", 0.7904, 0.9793, 0.391], ["Mg", 0.1379, 0.0976, 0.8221], ["N", 0.0594, 0.6406, 0.3204], ["O", 0.2318, 0.5654, 0.4115], ["O", 0.4285, 0.6877, 0.5329], ["O", 0.2863, 0.5131, 0.289], ["O", 0.2921, 0.1992, 0.8767], ["O", 0.8372, 0.9341, 0.7228], ["Sc", 0.6105, 0.6738, 0.5484], ["O", 0.6893, 0.0248, 0.2934], ["N", 0.9662, 0.874, 0.4683], ["Sc", 0.1547, 0.8633, 0.3437], ["O", 0.4965, 0.4608, 0.5691], ["O", 0.6383, 0.7022, 0.6335], ["O", 0.2777, 0.2684, 0.6741], ["Sc", 0.4174, 0.1905, 0.7031], ["Mg", 0.0328, 0.0401, 0.2766], ["N", 0.5, 0.3125, 0.4322], ["N", 0.0334, 0.8859, 0.8183], ["Sc", 0.6233, 0.8428, 0.343], ["O", 0.5353, 0.0991, 0.3787], ["Sc", 0.9213, 0.4877, 0.3798], ["Sc", 0.1909, 0.9485, 0.4708], ["Mg", 0.1575, 0.641, 0.47], ["Sc", 0.9856, 0.5978, 0.5622], ["H", 0.1841, 0.1791, 0.1949], ["H", 0.9124, 0.0048, 0.1891], ["H", 0.7855, 0.9192, 0.2305], ["H", 0.6742, 0.7207, 0.2465], ["H", 0.0806, 0.4567, 0.9079], ["H", 0.7648, 0.5964, 0.9162], ["H", 0.2738, 0.2199, 0.9123], ["H", 0.8617, 0.6227, 0.8638]]}, "structure_after_r2scan": {"lattice_angstrom": [[10.97, 0.0, 0.0], [-5.485, 9.5, 0.0], [0.0, 0.0, 24.866]], "sites_fractional": [["W", 0.1235, 0.7136, 0.0561], ["S", 0.7881, 0.3791, 0.9924], ["S", 0.7899, 0.379, 0.1191], ["W", 0.2895, 0.0456, 0.0554], ["S", 0.9574, 0.7111, 0.993], ["S", 0.9557, 0.7128, 0.1192], ["W", 0.1215, 0.2121, 0.0542], ["S", 0.789, 0.8773, 0.9909], ["S", 0.7881, 0.8784, 0.1171], ["W", 0.289, 0.5459, 0.0553], ["S", 0.9561, 0.2143, 0.9908], ["S", 0.9554, 0.2126, 0.1168], ["W", 0.4563, 0.8792, 0.0554], ["S", 0.1228, 0.5476, 0.9929], ["S", 0.1221, 0.5454, 0.1188], ["W", 0.4542, 0.3777, 0.0559], ["S", 0.1225, 0.0441, 0.9917], ["S", 0.1206, 0.0442, 0.1171], ["W", 0.6211, 0.7113, 0.0548], ["S", 0.2896, 0.3798, 0.9919], ["S", 0.2868, 0.3784, 0.1183], ["W", 0.7899, 0.0461, 0.0537], ["S", 0.4548, 0.7124, 0.9918], ["S", 0.4559, 0.7121, 0.1185], ["W", 0.6226, 0.2124, 0.0559], ["S", 0.2895, 0.8792, 0.9923], ["S", 0.2907, 0.8802, 0.1191], ["W", 0.7889, 0.5455, 0.056], ["S", 0.4564, 0.2124, 0.9927], ["S", 0.4551, 0.2117, 0.1192], ["W", 0.9552, 0.8776, 0.0548], ["S", 0.6198, 0.5429, 0.9932], ["S", 0.6215, 0.5457, 0.1189], ["W", 0.9556, 0.3794, 0.0551], ["S", 0.6216, 0.0464, 0.9919], ["S", 0.6251, 0.0458, 0.1183], ["O", 0.5568, 0.2424, 0.538], ["Mg", 0.8542, 0.1058, 0.4557], ["O", 0.4272, 0.8177, 0.3325], ["N", 0.5873, 0.383, 0.6679], ["O", 0.5596, 0.8637, 0.7331], ["Sc", 0.7084, 0.4766, 0.7335], ["O", 0.2049, 0.7842, 0.4209], ["O", 0.2527, 0.4585, 0.6253], ["Sc", 0.8526, 0.733, 0.6284], ["N", 0.7605, 0.9218, 0.5286], ["Sc", 0.2371, 0.8957, 0.7977], ["N", 0.8481, 0.3343, 0.31], ["Sc", 0.6258, 0.6141, 0.8315], ["Sc", 0.2871, 0.6415, 0.5895], ["O", 0.5226, 0.6013, 0.371], ["Sc", 0.6729, 0.3974, 0.5902], ["Sc", 0.015, 0.9986, 0.3955], ["Sc", 0.0327, 0.3732, 0.616], ["N", 0.1719, 0.7927, 0.7278], ["O", 0.2549, 0.1052, 0.536], ["O", 0.0504, 0.1531, 0.4686], ["N", 0.0193, 0.934, 0.626], ["N", 0.9415, 0.3057, 0.4159], ["O", 0.5022, 0.3443, 0.3104], ["Sc", 0.1422, 0.3224, 0.2644], ["N", 0.0816, 0.5852, 0.6358], ["O", 0.1741, 0.2717, 0.7879], ["N", 0.7962, 0.6411, 0.8847], ["O", 0.0065, 0.2778, 0.6908], ["O", 0.5848, 0.1357, 0.7176], ["Sc", 0.9437, 0.0717, 0.6601], ["Sc", 0.004, 0.2465, 0.831], ["Mg", 0.1494, 0.3073, 0.5265], ["Sc", 0.9414, 0.816, 0.7455], ["O", 0.7479, 0.1674, 0.4968], ["Sc", 0.1977, 0.83, 0.6453], ["N", 0.0755, 0.2006, 0.3405], ["N", 0.2273, 0.2008, 0.2341], ["Sc", 0.5357, 0.9804, 0.663], ["O", 0.9593, 0.5482, 0.4734], ["Mg", 0.4723, 0.5091, 0.301], ["O", 0.329, 0.0236, 0.3028], ["N", 0.0001, 0.8755, 0.3256], ["Sc", 0.4176, 0.8874, 0.4112], ["N", 0.9962, 0.1761, 0.5821], ["O", 0.7576, 0.076, 0.6557], ["O", 0.4164, 0.5208, 0.8413], ["Sc", 0.6236, 0.7329, 0.708], ["Mg", 0.5435, 0.883, 0.5134], ["Mg", 0.3987, 0.1874, 0.2532], ["Sc", 0.848, 0.6778, 0.3121], ["Sc", 0.8959, 0.8757, 0.8749], ["O", 0.1975, 0.7745, 0.5544], ["Mg", 0.2698, 0.5764, 0.833], ["Mg", 0.2187, 0.1084, 0.6173], ["O", 0.2203, 0.0301, 0.4021], ["Sc", 0.3405, 0.7269, 0.7356], ["O", 0.5558, 0.9854, 0.5818], ["Sc", 0.5869, 0.1769, 0.4572], ["N", 0.8173, 0.6136, 0.5614], ["O", 0.0059, 0.3573, 0.2202], ["O", 0.666, 0.7017, 0.285], ["Sc", 0.139, 0.3259, 0.4109], ["O", 0.5402, 0.8133, 0.4355], ["Mg", 0.7998, 0.1863, 0.2411], ["Mg", 0.2621, 0.6238, 0.333], ["O", 0.7229, 0.6669, 0.7593], ["N", 0.4249, 0.9827, 0.4823], ["Sc", 0.0299, 0.5742, 0.7144], ["Mg", 0.6796, 0.3566, 0.2848], ["Mg", 0.9104, 0.3583, 0.4955], ["O", 0.7178, 0.8283, 0.8411], ["Sc", 0.4374, 0.5953, 0.4457], ["Sc", 0.4478, 0.4525, 0.6451], ["O", 0.9925, 0.0882, 0.8698], ["O", 0.8268, 0.1518, 0.7909], ["O", 0.5866, 0.1772, 0.2437], ["Sc", 0.4149, 0.0457, 0.5597], ["O", 0.8509, 0.3623, 0.5788], ["O", 0.3258, 0.7746, 0.8142], ["Sc", 0.7931, 0.2193, 0.7224], ["O", 0.0935, 0.4387, 0.8689], ["N", 0.9024, 0.0621, 0.2319], ["Mg", 0.4024, 0.1758, 0.3686], ["Sc", 0.9728, 0.5016, 0.257], ["O", 0.1799, 0.5307, 0.754], ["Sc", 0.8659, 0.1641, 0.3478], ["Sc", 0.7706, 0.0988, 0.5705], ["Mg", 0.7372, 0.8287, 0.4539], ["Sc", 0.2125, 0.3843, 0.7155], ["O", 0.3032, 0.3915, 0.4744], ["Sc", 0.8457, 0.6482, 0.4706], ["N", 0.3588, 0.0375, 0.6421], ["O", 0.8883, 0.6491, 0.6943], ["Mg", 0.6031, 0.4857, 0.3995], ["O", 0.4285, 0.5602, 0.7139], ["O", 0.8035, 0.5653, 0.3819], ["Sc", 0.9778, 0.9928, 0.5348], ["N", 0.6404, 0.6166, 0.4698], ["O", 0.8135, 0.5428, 0.2523], ["O", 0.8492, 0.4129, 0.7427], ["Sc", 0.5159, 0.0199, 0.3005], ["Sc", 0.4219, 0.3088, 0.5018], ["O", 0.1144, 0.4763, 0.5328], ["Sc", 0.3816, 0.3278, 0.817], ["O", 0.3186, 0.1139, 0.7796], ["Mg", 0.7234, 0.9517, 0.7848], ["O", 0.365, 0.7796, 0.6531], ["O", 0.579, 0.4151, 0.7989], ["N", 0.8053, 0.9679, 0.392], ["Mg", 0.1458, 0.0882, 0.8238], ["N", 0.0755, 0.6329, 0.3203], ["O", 0.2435, 0.5511, 0.4095], ["O", 0.4387, 0.6772, 0.5322], ["O", 0.2975, 0.5038, 0.2857], ["O", 0.2956, 0.1987, 0.8804], ["O", 0.8452, 0.9245, 0.723], ["Sc", 0.6187, 0.6576, 0.5481], ["O", 0.6946, 0.0122, 0.2982], ["N", 0.9748, 0.8619, 0.4683], ["Sc", 0.168, 0.8546, 0.3427], ["O", 0.5048, 0.4463, 0.5688], ["O", 0.6464, 0.6891, 0.6334], ["O", 0.2878, 0.2588, 0.6756], ["Sc", 0.4285, 0.1806, 0.7044], ["Mg", 0.0582, 0.0457, 0.2787], ["N", 0.5066, 0.2977, 0.4331], ["N", 0.0371, 0.8748, 0.819], ["Sc", 0.6302, 0.8325, 0.3462], ["O", 0.5393, 0.0859, 0.3785], ["Sc", 0.9332, 0.4735, 0.3757], ["Sc", 0.1982, 0.931, 0.4716], ["Mg", 0.1637, 0.6181, 0.4662], ["Sc", 0.9972, 0.5908, 0.5619], ["H", 0.2008, 0.1842, 0.1944], ["H", 0.9396, 0.0654, 0.1941], ["H", 0.8161, 0.9646, 0.236], ["H", 0.6885, 0.7343, 0.2483], ["H", 0.0696, 0.4602, 0.9035], ["H", 0.759, 0.5694, 0.9148], ["H", 0.2593, 0.228, 0.9098], ["H", 0.8697, 0.6252, 0.8659]]}, "definitions": "The barrier for holes is the channel's valence edge less the insulator's, and that for electrons is the insulator's conduction edge less the channel's. By our own rule, the glass's valence edge passes over one filled level for every 20 anions, which in oxides usually puts it 0.2 to 0.7 eV under the highest, and with nitrogen can put it further. Its conduction edge passes over up to as many empty levels that are spread over fewer than ten atoms.", "run_times": ["r²SCAN and HSE06 on the channel in our DFT code, 2 runs (3 to 12 atoms): 22 to 28 s each on 16 vCPUs (AMD EPYC, Intel Xeon).", "melt, quench and vibrations of the glass with PET-MAD, 6 runs (115 atoms): 1,819 to 2,523 s each on 4 vCPUs (AMD EPYC).", "r²SCAN relaxation of the glass in our DFT code, 6 runs (115 atoms): 99 to 1,086 s each on 16 vCPUs (AMD EPYC, Intel Xeon).", "levels of the glass in our DFT code, once with HSE06 and twice with dielectric-dependent PBE0, 6 runs (115 atoms): 257 to 547 s each on 16 vCPUs (AMD EPYC).", "melt and quench of the film with PET-MAD, 16 runs (142 atoms): 1,561 to 2,789 s each on 4 vCPUs (AMD EPYC).", "relaxation of the sheet on the film with PET-MAD and D3, 16 runs (178 atoms): 333 to 704 s each on 4 vCPUs (AMD EPYC).", "r²SCAN+rVV10 relaxation of the stack in our DFT code, 16 runs (178 atoms): 73 to 138 s each on 16 vCPUs (AMD EPYC, Intel Xeon)."]}